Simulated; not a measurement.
{"formula": "Ca3MgBr2Cl6", "space_group": "C2/m", "property": "relaxed structure and formation energy", "method": {"name": "r²SCAN+rVV10", "program": "dft"}, "notes": ["A learned potential took the relaxation's first steps, and DFT finished it. No distortion of lower symmetry was looked for, except any that an order of spins or orbitals brings, so the crystal may be unstable against one.", "The hull is built from a list of measured and predicted phases of these elements, in the same method. Most of those were relaxed by a learned potential and then loosely by DFT, which in a few left the potential's cell as it was.", "A label such as Ca1 counts that element's sites, in the structure's order.", "The formation energy is relative to fcc Ca, hcp Mg, solid Br₂ and Cl₂ molecules.", "Our list of phases has no other structure of this formula, so none was compared.", "The gap of a halide in r²SCAN+rVV10 is typically 25 to 35% too narrow, by our tests."], "values": {"formation_energy_eV_per_atom": -2.5, "energy_above_hull_meV_per_atom": 37, "cohesive_energy_eV_per_atom": 4.11, "band_gap_eV": 5.07, "gap_is_direct": true, "least_direct_gap_eV": 5.07, "density_g_per_cm3": 2.64, "volume_Å3_per_atom": 27.07, "magnetic_order": "none", "dimensions_of_bonding": 3, "is_polar": false, "nearest_neighbours_Å": {"Mg–Cl": 2.48, "Ca–Cl": 2.72, "Ca–Br": 2.84}, "neighbours": {"Ca1": "4 Cl at 2.77 Å and 2 Br at 2.84 Å [CaCl₄Br₂ octahedron, angles 84 to 96°]", "Ca2": "4 Cl (2 at 2.72 and 2 at 2.74 Å) and 2 Br at 2.84 Å [CaCl₄Br₂ octahedron, angles 79 to 101°]", "Mg": "6 Cl (2 at 2.48 and 4 at 2.57 Å) [MgCl₆ octahedron]", "Br": "3 Ca at 2.84 Å", "Cl1": "1 Mg at 2.48 Å and 2 Ca at 2.72 Å", "Cl2": "1 Mg at 2.57 Å and 2 Ca at 2.74 and 2.77 Å"}, "shortest_distances_of_other_pairs_Å": {"Ca–Ca": 3.92, "Ca–Mg": 3.93}, "lowest_mixture_of_other_formulas": [{"formula": "CaCl2", "space_group": "Pbca", "share_of_atoms": 0.5, "formation_energy_eV_per_atom": -2.808, "structure_is_by_analogy": true}, {"formula": "MgCl2", "space_group": "R-3m", "share_of_atoms": 0.25, "formation_energy_eV_per_atom": -2.229, "structure_is_from": "the Materials Project"}, {"formula": "CaBr2", "space_group": "R-3m", "share_of_atoms": 0.25, "formation_energy_eV_per_atom": -2.298, "structure_is_from": "Alexandria"}], "energy_above_that_mixture_meV_per_atom": 37}, "structure": {"cell": {"a": 13.63, "b": 7.831, "c": 6.094, "beta": 92.88}, "sites": [["Ca", "2a", 0, 0, 0], ["Ca", "4f", 0.25, 0.25, 0.5], ["Mg", "2d", 0, 0.5, 0.5], ["Br", "4i", 0.1817, 0, 0.7924], ["Cl", "4i", 0.3421, 0, 0.2788], ["Cl", "8j", 0.0728, 0.2621, 0.2673]], "relaxed_in": "r²SCAN+rVV10", "before_relaxation": {"source": "a calculated one from the Alexandria database", "space_group": "C2/m", "cell": {"a": 13.753, "b": 7.955, "c": 6.277, "beta": 93.35}, "sites": [["Ca", "2a", 0, 0, 0], ["Ca", "4f", 0.25, 0.25, 0.5], ["Mg", "2d", 0, 0.5, 0.5], ["Br", "4i", 0.1806, 0, 0.7864], ["Cl", "4i", 0.341, 0, 0.2878], ["Cl", "8j", 0.0723, 0.2608, 0.2701]]}}, "notes_on_the_results": {"notes": ["Through its 2 Br and 4 Cl, Ca1 shares corners with 8 Ca (Ca–Cl/Br–Ca 124 to 127°) and 4 Mg. Through its 2 Br and 4 Cl, Ca2 shares edges with 2 Ca and 2 Mg, and corners with 4 Ca (Ca–Cl/Br–Ca 124 to 127°). Through its 6 Cl, Mg shares edges with 4 Ca, and corners with 4 Ca.", "The CaCl₂ in the mixture lies 10 meV per atom below a measured form, which is in space group Pnnm (COD 1011280).", "The CaBr₂ in the mixture lies 7 meV per atom below a measured form, which is in space group Pnnm (COD 4031227).", "No moments survive from a start with parallel spins.", "The band gap is direct, at Γ."], "on_the_method": {"known_error": "On compounds with a large volume per atom in our tests, it missed measured formation enthalpies by 0.06 eV per atom and volumes by 1.7% on average. Its competing phases and elements may have used any of our builds. Put on one zero, their energies agreed within 0.13 meV per atom in nine of ten, but about one magnetic run in fifty ended in another state."}}, "run_times": {"relaxation_and_ground_state": ["The learned potential PET-MAD, first guess at the structure, which DFT may not use (12 atoms): 14 s on 4 vCPUs (Intel Xeon).", "r²SCAN+rVV10 single point (12 atoms, 30 k-points, spin-polarised): 14 s on 4 vCPUs (Intel Xeon).", "r²SCAN+rVV10 single point (12 atoms, 120 k-points): 4 s on 16 vCPUs (AMD EPYC).", "r²SCAN+rVV10 relaxation (12 atoms, 30 k-points, 5 steps): 9 s on 16 vCPUs (Intel Xeon).", "r²SCAN+rVV10 single point with band energies (12 atoms, 30 k-points, bands at 91 k-points): 15 s on 16 vCPUs (Intel Xeon).", "r²SCAN+rVV10 single point with band energies (12 atoms, 30 k-points, bands at 5 k-points): 7 s on 4 vCPUs (Intel Xeon).", "Together these used 9.8 vCPU-minutes."]}}